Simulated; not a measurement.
{"molecule": "GeH3(NHtBu)", "what": "How (tert-butylamino)germane ionises, takes up an electron and breaks into ions, in the gas", "formula": "C4H13GeN", "ligands": {"NHtBu": "tert-butylamido"}, "about": "Each species is calculated as one molecule in vacuum, in its lowest form found. Molecules are chosen to fill series, and some have never been made.", "series": ["The ions of MH3(NHtBu), in the gas", "The ions of Ge(NHtBu)X3, in the gas", "The ions of GeH3X, in the gas", "Ions by the loss of H from MH3(NHtBu), in the gas", "Ions by the loss of X from Ge(NHtBu)X3, in the gas", "Ions by the loss of H from GeH3X, in the gas", "Ions by the loss of NHtBu from MH3(NHtBu), in the gas", "Ions by the loss of NHtBu from Ge(NHtBu)X3, in the gas", "Ions by the loss of X from GeH3X, in the gas"], "method": {"program": "PySCF 2.15.1, with density fitting. Our own code converges most of its orbitals, by direct minimisation, moves the atoms, and does some of its sums in a faster order.", "structures": "Relaxed in ωB97X-D3(BJ) and def2-TZVP (def2-SVP on C and H past 12 atoms), with core potentials beyond Kr, and with diffuse s and p functions for an anion. Differences of its forces gave the harmonic vibrations. Hirshfeld's charges and spins rest on spherical, spin-restricted Hartree–Fock atoms in their ground configurations, with fractional fillings.", "search": "A neutral's shapes, conformers and spins were searched with the learned potential OrbMol-v2, and then with DFT. Each ion was relaxed in its likely spins, first in def2-SVP, from the neutral's structure, from forms that the potential proposed and, with up to 8 atoms, from stretched and bent ones. It's the lowest form that any start reached, even if its bonds changed. Other isomers weren't searched for, and may lie lower.", "energies": "Differences of single points on those structures, with all electrons and scalar relativity (X2C), in x2c-TZVPPall with diffuse s, p and d functions (on H, x2c-TZVPall with a diffuse s). Each electronic state is the lowest found in ωB97X-D3(BJ), and the other methods start from it. Open shells are unrestricted, and so is a singlet where that was found to lower it. The main method is ωB97M-V, whose VV10 term is added after convergence, and B2GP-PLYP is a double hybrid. Each species has the spin that is lowest in ωB97M-V, unless all three other functionals put another lower. PBE0, and r²SCAN more so, tend to spread a hole or an extra electron too widely, which makes such ions too stable. An anion counts only if it holds its electron, in ωB97M-V and at its own structure, since the energy of one that doesn't depends on the basis.", "CCSD(T)": "On BHandHLYP's determinant of the same state, in x2c-QZVPPall with diffuse s to f functions (on H, x2c-TZVPPall with diffuse s and p). The empty orbitals are cut to the natural ones with fillings over about 10⁻⁴, and MP2 adds the rest. The valence is correlated, with the outer core of groups 1 to 12 and the filled d shell of groups 13 and 14. It isn't extrapolated to a complete basis.", "shared_terms": "Every method's value includes the same spin–orbit shift, from two-component X2C with Boettger's screening, in a split-valence basis, with 30% exact and 70% non-collinear Slater exchange, whose spin part is scaled where a transition metal's spin would otherwise change. In tests that scaling itself lowered a state by up to 0.14 eV (2% of an ionisation energy), and which states had it isn't recorded. The shift can also miss much of a degenerate level's lowering, which matters most in small radicals of heavy metals. Adiabatic values and thresholds are for 0 K, with the same unscaled zero-point energies. Vertical ones have none. An affinity is positive where the anion lies below the neutral.", "neutrals_whose_search_was_refined_in_PBE0-D3(BJ)_in_dft": ["GeH3(NHtBu)", "GeH3", "NHtBu"]}, "checks_against_measurements": ["On 58 measured vertical ionisation energies of main-group molecules (all closed-shell, and mostly halides, hydrides and organics), ωB97M-V is off by a mean of 0.14 eV (1.3%), which passes the limit of 3% that was set beforehand, as do its trends. It had no case like this one, so this counts as unchecked.", "On 34 measured adiabatic ionisation energies of main-group molecules (mostly small hydrides, halides and alkyls, and none of Ga, In, Sn or Zn), ωB97M-V is off by a mean of 0.16 eV (1.6%), which passes the limit of 3% that was set beforehand, as do its trends. It had no case like this one, so this counts as unchecked.", "On 16 measured thresholds of dissociative ionisation (of halomethanes, three hydrides and three carbonyls), ωB97M-V is off by a mean of 0.25 eV (2.1%), which passes the limit of 3% that was set beforehand, as do its trends. It had no case like this one, so this counts as unchecked.", "Vertical affinities and the other thresholds have no check of their own."], "check_of_the_search": "120 of these molecules, of up to 25 atoms, were drawn at random and calculated again from other starts, with twice the search. Of 63 main-group ones, 59 kept their ionisation energies and adiabatic affinity within 0.05 eV (about 0.5% of an ionisation energy), and in 1 a value changed by over 0.2 eV or only one search found the ion. Of 57 with a transition metal, 54 kept their ionisation energies and adiabatic affinity within 0.05 eV (about 0.5% of an ionisation energy), and in none a value changed by over 0.2 eV or only one search found the ion.", "check_in_a_second_code": "Psi4 1.11 repeated ωB97M-V's single points for 56 small molecules drawn at random, from its own first guess and with no search for the electronic state. Of 99 adiabatic ionisation energies and affinities, 88 agree within 0.02 eV (about 0.2% of an ionisation energy, or 1% of an affinity), and 9 differ by over 0.1 eV. In 8 of those Psi4's total energies are the higher, as they would be if it stopped in a higher state. The median difference is 0.3 meV. ", "ionisation": {"vertical_ionisation_energy": {"eV": {"ωB97M-V": 8.57, "PBE0-D3(BJ)": 8.37, "r²SCAN-D4": 8.28, "B2GP-PLYP-D3(BJ)": 8.56, "CCSD(T)": 8.64}, "agreement": "They agree on its sign, and span 0.36 eV (4% of ωB97M-V's).", "of_which_eV": {"spin–orbit": 0.0}}, "adiabatic_ionisation_energy": {"eV": {"ωB97M-V": 7.98, "PBE0-D3(BJ)": 7.82, "r²SCAN-D4": 7.75, "B2GP-PLYP-D3(BJ)": 7.97, "CCSD(T)": 8.08}, "agreement": "They agree on its sign, and span 0.33 eV (4% of ωB97M-V's).", "of_which_eV": {"zero-point": -0.02, "spin–orbit": 0.0}}, "the_ion's_relaxation_from_the_neutral's_structure_in_ωB97M-V_eV": -0.56, "the_orbital_that_is_emptied_in_ωB97M-V": {"percent_on": {"N 2p": 73, "C 2p": 11, "H 1s": 10}, "rms_radius_Å": 1.6, "without_that_electron_it_is_a": "doublet"}}, "attachment": {"notes": ["At the neutral's structure, GeH3(NHtBu)⁻ isn't bound in these calculations, so no vertical affinity is given.", "No form of GeH3(NHtBu)⁻ was found that holds its electron and lies less than 1 eV above GeH3(NHtBu), in ωB97X-D3(BJ) and without zero-point energy."]}, "breaking": {"a_threshold_is": "The least energy that an electron has to bring, for two parts at rest in their lowest forms. An ion can appear later than that, since no barrier or rate of breaking is calculated, and attachment happens only at the molecule's resonances, which aren't calculated either. A negative threshold means that the step gives out energy. To break a bond into neutrals or an ion pair, an electron usually has to excite the molecule first, which can take several eV more than the energy given. Only the breaks that are listed were calculated, and another, such as one within a ligand or the loss of H2 or HX, may need less.", "breaks": [{"parts": [{"species": "GeH2(NHtBu)", "name": "(tert-butylamido)dihydridogermanium", "spins": {"GeH2(NHtBu)": "doublet", "GeH2(NHtBu)⁺": "singlet", "GeH2(NHtBu)⁻": "singlet"}, "in_ωB97M-V_eV": {"adiabatic ionisation energy": 6.37, "adiabatic electron affinity": 1.52}}, {"species": "H", "name": "hydrogen atom", "spins": {"H": "doublet", "H⁺": "singlet", "H⁻": "singlet"}, "in_ωB97M-V_eV": {"adiabatic ionisation energy": 13.45, "adiabatic electron affinity": 0.76}}], "thresholds": [{"bond dissociation energy at 0 K": "GeH3(NHtBu) → GeH2(NHtBu) + H", "eV": {"ωB97M-V": 3.37, "PBE0-D3(BJ)": 3.24, "r²SCAN-D4": 3.22, "B2GP-PLYP-D3(BJ)": 3.33, "CCSD(T)": 3.44}, "agreement": "They agree on its sign, and span 0.22 eV (7% of ωB97M-V's).", "of_which_eV": {"zero-point": -0.25, "spin–orbit": 0.0}}, {"dissociative ionisation": "e⁻ + GeH3(NHtBu) → GeH2(NHtBu)⁺ + H + 2 e⁻", "eV": {"ωB97M-V": 9.75, "PBE0-D3(BJ)": 9.64, "r²SCAN-D4": 9.7, "B2GP-PLYP-D3(BJ)": 9.62, "CCSD(T)": 9.77}, "agreement": "They agree on its sign, and span 0.15 eV (2% of ωB97M-V's).", "of_which_eV": {"zero-point": -0.2, "spin–orbit": 0.0}, "dissociation_energy_of_GeH3(NHtBu)⁺_into_these_in_ωB97M-V_eV": 1.76}, {"dissociative ionisation": "e⁻ + GeH3(NHtBu) → GeH2(NHtBu) + H⁺ + 2 e⁻", "eV": {"ωB97M-V": 16.82, "PBE0-D3(BJ)": 16.87, "r²SCAN-D4": 16.83, "B2GP-PLYP-D3(BJ)": 16.9, "CCSD(T)": 17.04}, "agreement": "They agree on its sign, and span 0.22 eV (1% of ωB97M-V's).", "of_which_eV": {"zero-point": -0.25, "spin–orbit": 0.0}, "dissociation_energy_of_GeH3(NHtBu)⁺_into_these_in_ωB97M-V_eV": 8.84}, {"dissociative attachment": "e⁻ + GeH3(NHtBu) → GeH2(NHtBu)⁻ + H", "eV": {"ωB97M-V": 1.85, "PBE0-D3(BJ)": 1.84, "r²SCAN-D4": 1.83, "B2GP-PLYP-D3(BJ)": 1.92, "CCSD(T)": 1.91}, "agreement": "They agree on its sign, and span 0.09 eV (5% of ωB97M-V's).", "of_which_eV": {"zero-point": -0.31, "spin–orbit": 0.0}}, {"dissociative attachment": "e⁻ + GeH3(NHtBu) → GeH2(NHtBu) + H⁻", "eV": {"ωB97M-V": 2.61, "PBE0-D3(BJ)": 2.65, "r²SCAN-D4": 2.54, "B2GP-PLYP-D3(BJ)": 2.82, "CCSD(T)": 2.72}, "agreement": "They agree on its sign, and span 0.28 eV (11% of ωB97M-V's).", "of_which_eV": {"zero-point": -0.25, "spin–orbit": 0.0}}, {"ion pair": "e⁻ + GeH3(NHtBu) → GeH2(NHtBu)⁺ + H⁻ + e⁻", "eV": {"ωB97M-V": 8.98, "PBE0-D3(BJ)": 9.06, "r²SCAN-D4": 9.02, "B2GP-PLYP-D3(BJ)": 9.11, "CCSD(T)": 9.04}, "agreement": "They agree on its sign, and span 0.13 eV (1% of ωB97M-V's).", "of_which_eV": {"zero-point": -0.2, "spin–orbit": 0.0}}]}, {"parts": [{"species": "GeH3", "name": "germyl radical", "spins": {"GeH3": "doublet", "GeH3⁺": "singlet", "GeH3⁻": "singlet"}, "in_ωB97M-V_eV": {"adiabatic ionisation energy": 7.9, "adiabatic electron affinity": 1.63}}, {"species": "NHtBu", "name": "tert-butylaminyl radical", "spins": {"NHtBu": "doublet", "NHtBu⁺": "singlet", "NHtBu⁻": "singlet"}, "in_ωB97M-V_eV": {"adiabatic ionisation energy, to NHtBu⁺ (rearranged)": 4.91, "adiabatic electron affinity": 0.74}, "notes": ["NHtBu⁺ has 1 stretched or broken C–C bond (2.46 Å) and 1 new C–N contact at a bonding distance (1.47 Å).", "In the search's def2-SVP, the lowest form with the neutral's bonds is a triplet 4.4 eV higher, which may not be a minimum."]}], "thresholds": [{"bond dissociation energy at 0 K": "GeH3(NHtBu) → GeH3 + NHtBu", "eV": {"ωB97M-V": 3.28, "PBE0-D3(BJ)": 3.17, "r²SCAN-D4": 3.03, "B2GP-PLYP-D3(BJ)": 3.35, "CCSD(T)": 3.36}, "agreement": "They agree on its sign, and span 0.33 eV (10% of ωB97M-V's).", "of_which_eV": {"zero-point": -0.21, "spin–orbit": 0.0}}, {"dissociative ionisation": "e⁻ + GeH3(NHtBu) → GeH3⁺ + NHtBu + 2 e⁻", "eV": {"ωB97M-V": 11.18, "PBE0-D3(BJ)": 11.18, "r²SCAN-D4": 11.18, "B2GP-PLYP-D3(BJ)": 11.25, "CCSD(T)": 11.33}, "agreement": "They agree on its sign, and span 0.15 eV (1% of ωB97M-V's).", "of_which_eV": {"zero-point": -0.18, "spin–orbit": 0.0}, "dissociation_energy_of_GeH3(NHtBu)⁺_into_these_in_ωB97M-V_eV": 3.2}, {"dissociative ionisation": "e⁻ + GeH3(NHtBu) → GeH3 + NHtBu⁺ (rearranged) + 2 e⁻", "eV": {"ωB97M-V": 8.19, "PBE0-D3(BJ)": 8.11, "r²SCAN-D4": 8.07, "B2GP-PLYP-D3(BJ)": 8.27, "CCSD(T)": 8.4}, "agreement": "They agree on its sign, and span 0.33 eV (4% of ωB97M-V's).", "of_which_eV": {"zero-point": -0.1, "spin–orbit": 0.0}, "dissociation_energy_of_GeH3(NHtBu)⁺_into_these_in_ωB97M-V_eV": 0.21}, {"dissociative attachment": "e⁻ + GeH3(NHtBu) → GeH3⁻ + NHtBu", "eV": {"ωB97M-V": 1.65, "PBE0-D3(BJ)": 1.6, "r²SCAN-D4": 1.45, "B2GP-PLYP-D3(BJ)": 1.83, "CCSD(T)": 1.75}, "agreement": "They agree on its sign, and span 0.38 eV (23% of ωB97M-V's).", "of_which_eV": {"zero-point": -0.27, "spin–orbit": 0.0}}, {"dissociative attachment": "e⁻ + GeH3(NHtBu) → GeH3 + NHtBu⁻", "eV": {"ωB97M-V": 2.55, "PBE0-D3(BJ)": 2.56, "r²SCAN-D4": 2.4, "B2GP-PLYP-D3(BJ)": 2.62, "CCSD(T)": 2.55}, "agreement": "They agree on its sign, and span 0.22 eV (9% of ωB97M-V's).", "of_which_eV": {"zero-point": -0.26, "spin–orbit": 0.0}}, {"ion pair": "e⁻ + GeH3(NHtBu) → GeH3⁻ + NHtBu⁺ (rearranged) + e⁻", "eV": {"ωB97M-V": 6.56, "PBE0-D3(BJ)": 6.54, "r²SCAN-D4": 6.49, "B2GP-PLYP-D3(BJ)": 6.74, "CCSD(T)": 6.79}, "agreement": "They agree on its sign, and span 0.30 eV (5% of ωB97M-V's).", "of_which_eV": {"zero-point": -0.15, "spin–orbit": 0.0}}]}], "notes": ["In ωB97M-V the lowest dissociative ionisation here is e⁻ + GeH3(NHtBu) → GeH3 + NHtBu⁺ (rearranged) + 2 e⁻, at 8.19 eV. It's the lowest in the other methods too.", "Of the thresholds given, the lowest whose ion keeps its own bonds is e⁻ + GeH3(NHtBu) → GeH2(NHtBu)⁺ + H + 2 e⁻, at 9.75 eV.", "In ωB97M-V the lowest dissociative attachment here is e⁻ + GeH3(NHtBu) → GeH3⁻ + NHtBu, at 1.65 eV. It's the lowest in the other methods too."]}, "structures": [{"species": "GeH3(NHtBu)", "spin": "singlet", "in_ωB97X-D3(BJ)": {"parts": [{"part": "Ge", "count": 1, "Hirshfeld_charge_e": 0.32}, {"part": "H", "count": 2, "distances_Å": {"Ge–H": 1.537}, "Hirshfeld_charge_e": -0.07}, {"part": "H", "count": 1, "distances_Å": {"Ge–H": 1.547}, "Hirshfeld_charge_e": -0.08}, {"part": "NHtBu", "count": 1, "distances_Å": {"Ge–N": 1.837}, "Hirshfeld_charge_e": -0.11}], "angles_degrees": {"H–Ge–H": [108, 109, 110], "H–Ge–N": [105, 110, 114]}, "zero_point_energy_eV": 4.434, "atoms_Å": "Ge 0.000 0.000 0.000; H -1.083 -0.949 0.539; H 1.395 -0.543 0.388; H -0.073 0.077 -1.533; C 1.676 2.514 1.816; C 0.591 2.746 0.751; C 1.237 2.858 -0.633; C -0.175 4.037 1.066; N -0.385 1.644 0.724; H 2.229 1.583 1.615; H 2.402 3.344 1.839; H 1.222 2.432 2.817; H 1.836 1.964 -0.873; H 1.914 3.725 -0.675; H 0.466 2.976 -1.411; H -0.943 4.223 0.301; H 0.505 4.903 1.106; H -0.679 3.959 2.044; H -0.866 1.564 1.611"}}, {"species": "GeH3(NHtBu)⁺", "spin": "doublet", "⟨S²⟩_in_ωB97M-V": 0.75, "starts_relaxed": {"by the learned potential": 24, "by DFT": 2}, "in_ωB97X-D3(BJ)": {"parts": [{"part": "Ge", "count": 1, "Hirshfeld_charge_e": 0.47, "Hirshfeld_spin": 0.03}, {"part": "H", "count": 3, "distances_Å": {"Ge–H": 1.522}, "Hirshfeld_charge_e": -0.01, "Hirshfeld_spin": 0.0}, {"part": "NHtBu", "count": 1, "distances_Å": {"Ge–N": 1.946}, "Hirshfeld_charge_e": 0.56, "Hirshfeld_spin": 0.93}], "angles_degrees": {"H–Ge–H": [115, 116], "H–Ge–N": [102, 103]}, "zero_point_energy_eV": 4.411, "atoms_Å": "Ge 0.000 0.000 0.000; H -1.027 -0.862 0.719; H 1.451 -0.436 0.165; H -0.380 0.450 -1.404; C 1.795 2.693 2.054; C 0.744 2.828 0.907; C 1.428 2.864 -0.457; C -0.139 4.065 1.151; N -0.077 1.646 1.037; H 2.427 1.804 1.913; H 2.432 3.590 2.014; H 1.315 2.650 3.042; H 2.074 1.986 -0.617; H 2.070 3.754 -0.519; H 0.690 2.926 -1.271; H -0.909 4.158 0.371; H 0.493 4.964 1.122; H -0.627 4.026 2.138; H -0.716 1.685 1.833"}}], "run_times": ["ωB97X-D3(BJ) relaxations of a neutral species, with its vibrations, and its single points in four functionals and with spin–orbit coupling, and its ions at that structure, its Hartree–Fock orbitals and its dipole in small fields, in PySCF, 2 runs (18 to 19 atoms): 538 to 892 s each on 8 vCPUs (AMD EPYC).", "CCSD(T) in a quadruple-zeta basis, in PySCF, 9 runs (18 to 19 atoms): 508 to 3,515 s each on 32 vCPUs (AMD EPYC, Intel Xeon).", "search over the ions' shapes, conformers and spins, with the learned potential OrbMol-v2, 4 runs (4 to 19 atoms): 16 to 97 s each on 4 vCPUs (AMD EPYC, Intel Xeon).", "ωB97X-D3(BJ) relaxations of a cation, with its vibrations, and its single points in four functionals and with spin–orbit coupling, in PySCF, 2 runs (18 to 19 atoms): 713 to 768 s each on 8 vCPUs (AMD EPYC).", "ωB97X-D3(BJ) relaxations of an anion, in PySCF (19 atoms): 322 s on 8 vCPUs (AMD EPYC).", "search over shapes, conformers and spins, with the learned potential OrbMol-v2 (18 atoms): 54 s on 4 vCPUs (AMD EPYC).", "ωB97X-D3(BJ) relaxations of an anion, with its vibrations, and its single points in four functionals and with spin–orbit coupling, in PySCF (18 atoms): 815 s on 8 vCPUs (AMD EPYC).", "ωB97X-D3(BJ) relaxations of a neutral species, with its vibrations, and its single points in four functionals and with spin–orbit coupling, and its ions at that structure, its Hartree–Fock orbitals and its dipole in small fields, in PySCF, 3 runs (1 to 15 atoms): 6 to 925 s each on 4 vCPUs (AMD EPYC).", "CCSD(T) in a quadruple-zeta basis, in PySCF, 6 runs (1 to 4 atoms): 4 to 35 s each on 4 vCPUs (AMD EPYC).", "ωB97X-D3(BJ) relaxations of a cation, with its vibrations, and its single points in four functionals and with spin–orbit coupling, in PySCF, 3 runs (1 to 15 atoms): 4 to 662 s each on 4 vCPUs (AMD EPYC).", "ωB97X-D3(BJ) relaxations of an anion, with its vibrations, and its single points in four functionals and with spin–orbit coupling, in PySCF, 3 runs (1 to 15 atoms): 4 to 408 s each on 4 vCPUs (AMD EPYC).", "CCSD(T) in a quadruple-zeta basis, in PySCF, 6 runs (15 atoms): 171 to 1,075 s each on 8 vCPUs (AMD EPYC)."]}